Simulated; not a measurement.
{"formula": "PrMnGeO5", "space_group": "P-1", "property": "electronic permittivity and Born charges", "method": {"name": "HSE06 perturbation theory, with the ions held, on the structure from r²SCAN+U (U = 1.7 eV on Mn), in its magnetic order", "program": "our DFT code", "known_error": "In our tests of HSE06 on 15 magnetic insulators, beside four in which it gave no value or didn't finish, the electronic permittivity was typically 6% from the measured one, and no crystal's mean error was much over 10%, except in two compounds of Eu, whose values were 20 and 51% too high, but no tested crystal had 4f in the core."}, "notes": ["The indices and the reflectance, at normal incidence, hold well below the gap and above the vibrations, and the polarisability is by Clausius and Mossotti's relation. A single permittivity is a mean over directions, and the single index and the reflectance follow from the mean electronic permittivity. The principal indices are listed lowest first, and the birefringence is their spread.", "Tensors have x along a and y in the plane of a and b, and a Born tensor is that of the atom at its site's listed position, with a row for each direction of the field. An element's sites are numbered in the structure's order.", "The structure's stability wasn't tested in HSE06.", "The remaining notes are on the crystal's structure and ground state.", "Pr is calculated as trivalent, with its 4f electrons held in the core, so their moment and levels are left out. Its PAW file is pslibrary's, regenerated with an added f projector that was set by agreement with VASP.", "Pr's filled 4f level can really lie above the anions' bands, and narrow the gap greatly.", "In our tests on oxides, the gap in r²SCAN with a U missed measured ones by 0.5 eV on average, and was about as often too wide as too narrow.", "r²SCAN+U can choose the wrong magnetic order, or give one to a crystal that really has none."], "structure": {"cell": {"a": 5.68, "b": 5.749, "c": 6.968, "alpha": 106.29, "beta": 99.29, "gamma": 107.34}, "sites": [["Pr", "2i", 0.3498, 0.6898, 0.2202], ["Mn", "1a", 0, 0, 0], ["Mn", "1b", 0, 0, 0.5], ["Ge", "2i", 0.3033, 0.662, 0.7333], ["O", "2i", 0.0632, 0.6709, 0.8655], ["O", "2i", 0.0624, 0.9151, 0.238], ["O", "2i", 0.2675, 0.3497, 0.577], ["O", "2i", 0.3241, 0.8662, 0.5891], ["O", "2i", 0.4234, 0.258, 0.0621]], "relaxed_in": "r²SCAN+U (U = 1.7 eV on Mn)", "starting_structure": "a calculated one from the Materials Project"}, "values": {"electronic_permittivity": 4.09, "refractive_index": 2.02, "principal_refractive_indices": [1.933, 2.011, 2.119], "birefringence": 0.186, "reflectance_below_the_gap": 0.114, "electronic_polarisability_Å3_per_formula_unit": 12.2, "electronic_permittivity_tensor": [[3.88, -0.11, -0.15], [-0.11, 3.98, -0.18], [-0.15, -0.18, 4.41]], "born_charges_e": [{"site": "Pr", "mean": 4.01, "tensor": [[4.39, -0.29, 0.1], [-0.17, 3.87, 0.13], [-0.02, 0.11, 3.76]]}, {"site": "Mn1", "mean": 3.6, "tensor": [[2.89, -0.2, -0.04], [-0.23, 3.7, -0.75], [0.44, -1.06, 4.2]]}, {"site": "Mn2", "mean": 3.65, "tensor": [[3.06, 0.38, -0.63], [0.62, 3.25, -0.23], [-0.69, 0.47, 4.63]]}, {"site": "Ge", "mean": 3.35, "tensor": [[3.23, -0.1, -0.05], [-0.41, 3.49, 0.07], [-0.25, -0.26, 3.32]]}, {"site": "O1", "mean": -2.14, "tensor": [[-2.6, 0.01, 0.4], [0, -2.02, -0.3], [0.34, -0.24, -1.82]]}, {"site": "O2", "mean": -2.5, "tensor": [[-2.02, 0.32, 0.45], [0.28, -1.79, 0.97], [0.42, 0.98, -3.69]]}, {"site": "O3", "mean": -2.07, "tensor": [[-1.87, 0, -0.34], [0.08, -2.69, -0.5], [-0.24, -0.58, -1.67]]}, {"site": "O4", "mean": -2.15, "tensor": [[-1.74, 0.02, -0.08], [0.09, -2.44, 0.29], [-0.07, 0.26, -2.26]]}, {"site": "O5", "mean": -2.11, "tensor": [[-2.37, -0.05, -0.13], [-0.07, -1.89, -0.17], [-0.07, 0.02, -2.06]]}]}, "ground_state": {"method": "r²SCAN+U", "program": "our DFT code", "energy_above_hull_meV_per_atom": 0, "magnetic_order_without_4f_moments": "antiferromagnetic"}, "run_times": {"this_property": ["Our DFT code, HSE06 single point (32 atoms, 18 k-points, spin-polarised): 15 min on 16 vCPUs (AMD EPYC).", "Our DFT code, HSE06 DFPT permittivity and Born charges with their ground state (32 atoms, 18 k-points, spin-polarised): 25 min on 32 vCPUs (AMD EPYC).", "Together these used 17 vCPU-hours."]}}